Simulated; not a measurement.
{"formula": "Rb12KO7", "space_group": "R-3", "property": "electric field gradients and quadrupole couplings", "method": {"name": "r²SCAN+rVV10", "program": "dft", "known_error": "In our tests on 74 crystals, none a known magnet or with a U, 83 quadrupole couplings lay typically 10% from the measured ones, but small ones can be far off, and in four salts with nearly degenerate d orbitals Fe's Mössbauer splittings were mostly 1.6 to 3 times too large."}, "notes": ["The gradients are for atoms at rest. Vzz is the tensor's principal value of largest size. A coupling is the size of eQVzz/h, for the isotope's tabulated quadrupole moment Q (Stone, IAEA, INDC(NDS)-0833, 2021). A site's number counts its element's sites in the structure's order.", "The gradients are those of the magnetic state, whose order, uneven filling of the orbitals or slight distortion can give a site a gradient or an asymmetry that the structure's symmetry forbids. Where it makes a site's atoms differ, the largest is given. An NQR line leaves out the hyperfine field of that order, which would split it."], "caution": "The crystal's structure or ground state is in some doubt; see the notes after the results.", "structure": {"cell": {"a": 14.35, "c": 9.962}, "sites": [["Rb", "18f", 0.0318, 0.1562, 0.3222], ["Rb", "18f", 0.0335, 0.5581, 0.6653], ["K", "3a", 0, 0, 0], ["O", "3b", 0, 0, 0.5], ["O", "18f", 0.0306, 0.188, 0.8229]], "relaxed_in": "r²SCAN+rVV10", "starting_structure": "a calculated one from the Alexandria database"}, "values": {"sites": {"Rb1": {"Vzz_1e21_V_per_m2": 6.99, "asymmetry": 0.51, "isotope": "87Rb", "quadrupole_coupling_size_MHz": 22.6, "highest_NQR_line_MHz": 11.8}, "Rb2": {"Vzz_1e21_V_per_m2": 16.0, "asymmetry": 0.7, "isotope": "87Rb", "quadrupole_coupling_size_MHz": 51.6, "highest_NQR_line_MHz": 27.9}, "K": {"Vzz_1e21_V_per_m2": -0.14, "asymmetry": 0.0, "Vzz_axis": "along c", "isotope": "39K", "quadrupole_coupling_size_MHz": 0.202, "highest_NQR_line_MHz": 0.101}, "O1": {"Vzz_1e21_V_per_m2": -1.43, "asymmetry": 0.0, "isotope": "17O", "quadrupole_coupling_size_MHz": 0.888, "highest_NQR_line_MHz": 0.266}, "O2": {"Vzz_1e21_V_per_m2": -3.09, "asymmetry": 0.66, "isotope": "17O", "quadrupole_coupling_size_MHz": 1.91, "highest_NQR_line_MHz": 0.536}}}, "ground_state": {"method": "r²SCAN+rVV10", "program": "dft", "energy_above_hull_meV_per_atom": 119, "magnetic_order": "ferromagnetic", "kind_of_order_is_decided_in_this_method": false}, "notes_on_the_results": {"notes": ["At Rb1, Rb2, O1 and O2, a coarser mesh of k-points may change the gradient by up to a quarter, or by 0.04 × 10²¹ V/m² where it is small.", "The remaining notes are on the crystal's structure and ground state.", "Started from a learned potential's guess instead, DFT relaxes the crystal into another form, with space group R-3 and 25.21 Å³ per atom, which is 13 meV per atom lower, and which the energy above the hull doesn't count.", "The magnetic order is undecided, since the lowest states are too close to rank with confidence. DFT often gives a metal weak moments that the real one lacks, so this one's may not be real.", "The ground state's Fermi level lies less than 0.1 eV below a gap of about 0.4 eV, with 1 hole between them for every 20 atoms. The crystal's carriers and moments are those of holes in its anions' p bands. A functional without exact exchange spreads such holes too far, and so can a hybrid on the same symmetric structure. A real crystal would probably trap them, on single anions or in bonds between two, and not be a magnetic metal."]}, "run_times": {"this_property": ["r²SCAN+rVV10 single point with electric field gradients, 2 runs (20 atoms, spin-polarised): 45 s (176 k-points) and 2.0 min (7×7×7 k-mesh) on 16 vCPUs."]}}